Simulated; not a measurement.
{"formula": "Ag2InGaTe4", "space_group": "I-4", "property": "dielectric response", "method": {"name": "r²SCAN perturbation theory for the field, and r²SCAN+rVV10 finite displacements for the vibrations, at 0 K", "program": "dft"}, "notes": ["In our tests on crystals that have gaps under 1.5 eV and no Pb or Bi, the electronic permittivity was up to 40% off.", "The indices and the reflectance, at normal incidence, hold well below the gap and above the vibrations, and the polarisability is by Clausius and Mossotti's relation. A single permittivity is a mean over directions, and the single index and the reflectance follow from the mean electronic permittivity. The principal indices are listed lowest first, and the birefringence is their spread.", "Tensors have x along a and y in the plane of a and b, and a Born tensor is that of the atom at its site's listed position, with a row for each direction of the field. An element's sites are numbered in the structure's order.", "The listed frequencies are harmonic, at Γ and transverse, with each degenerate set given once. Stability away from Γ wasn't calculated.", "The static permittivity is for a cell that keeps its shape, so it leaves out any part from a piezoelectric strain.", "The values leave out spin–orbit coupling.", "The remaining notes are on the crystal's structure and ground state.", "r²SCAN+rVV10 puts Cu's and Ag's filled d levels too high, so such a compound's gap is typically 0.6 to 1.1 eV too narrow, and can close.", "With spin–orbit coupling a gap in r²SCAN+rVV10 is usually too narrow, so it needn't be nearer the real one than the gap without."], "caution": "Some of these results are doubtful; see the notes after them.", "structure": {"cell": {"a": 6.398, "c": 12.418}, "sites": [["Ag", "2a", 0, 0, 0], ["Ag", "2c", 0, 0.5, 0.25], ["In", "2b", 0, 0, 0.5], ["Ga", "2d", 0, 0.5, 0.75], ["Te", "8g", 0.2373, 0.2573, 0.8697]], "relaxed_in": "r²SCAN+rVV10", "starting_structure": "a calculated one from the Materials Project"}, "values": {"static_permittivity": 12.1, "electronic_permittivity": 9.82, "ionic_permittivity": 2.27, "refractive_index": 3.13, "principal_refractive_indices": [3.125, 3.125, 3.151], "birefringence": 0.027, "reflectance_below_the_gap": 0.266, "electronic_polarisability_Å3_per_formula_unit": 45.3, "static_permittivity_tensor": [[11.9, 0, 0], [0, 11.9, 0], [0, 0, 12.5]], "electronic_permittivity_tensor": [[9.76, 0, 0], [0, 9.76, 0], [0, 0, 9.93]], "born_charges_e": [{"site": "Ag1", "mean": 1.12, "tensor": [[1.12, 0.13, 0], [-0.13, 1.12, 0], [0, 0, 1.13]]}, {"site": "Ag2", "mean": 1.13, "tensor": [[1.22, -0.07, 0], [0.07, 1.22, 0], [0, 0, 0.95]]}, {"site": "In", "mean": 2.8, "tensor": [[2.69, 0.32, 0], [-0.32, 2.69, 0], [0, 0, 3.02]]}, {"site": "Ga", "mean": 2.59, "tensor": [[2.54, -0.39, 0], [0.39, 2.54, 0], [0, 0, 2.69]]}, {"site": "Te", "mean": -1.91, "tensor": [[-2.11, 0.08, -0.67], [0.07, -1.67, 0.08], [-0.58, 0.09, -1.95]]}], "infrared_active_frequencies_cm-1": [27, 47, 54, 58, 110, 124, 132, 137, 168, 173, 197, 199], "permittivity_that_each_adds": [0.01, 0.05, 0.0, 0.04, 0.2, 0.0, 0.36, 0.2, 0.49, 0.2, 0.23, 0.48], "other_optical_frequencies_cm-1": [122, 126, 140], "highest_polar_longitudinal_frequency_cm-1": 208}, "ground_state": {"method": "r²SCAN+rVV10", "program": "dft", "energy_above_hull_meV_per_atom": 2, "magnetic_order": "none"}, "notes_on_the_results": {"notes": ["The least direct gap is only 0.69 eV in r²SCAN, whose gaps are usually too narrow, so the electronic permittivity and the figures that follow from it may be too large. In our tests r²SCAN's ε∞ was 7% above measurement in GaAs, but 29% in Cu₂O, whose band edge has d states.", "Of the 2.27 that the ions add to the mean permittivity, 0.49 comes from the vibration at 168 cm⁻¹ (kinetic energy 50% In and 49% Te), 0.48 from that at 199 cm⁻¹ (69% Ga and 31% Te) and 0.36 from that at 132 cm⁻¹ (54% Te and 38% Ag). The lowest vibration that adds 0.1 or more is at 110 cm⁻¹ (66% Ag and 20% Te), and adds 0.20. The polar vibrations' mean frequency, weighted by what each adds and taken over inverse squares, is 147 cm⁻¹. That leaves out those under 58 cm⁻¹, which together add only 0.07.", "The lowest optical vibration's kinetic energy is 52% Ag and 41% Te, and the highest one's 69% Ga and 31% Te."], "on_the_method": {"known_error": "In our tests against measurements, in r²SCAN, electronic permittivities over 5, in transition metals' compounds, were typically 16% too high (12 crystals), and static ones under 20 in those compounds were 13% off (10, mostly measured at room temperature)."}}, "run_times": {"this_property": ["r²SCAN+rVV10 finite-difference Γ-point phonons with their ground state (8 atoms, 144 k-points): 2.3 min on 16 vCPUs (AMD EPYC).", "r²SCAN DFPT permittivity and Born charges with their ground state (8 atoms, 144 k-points, further k-points of its own for the field's response): 73 s on 16 vCPUs (AMD EPYC).", "Together these used 56 vCPU-minutes."]}}